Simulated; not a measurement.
{"formula": "Ti6CO3N2", "space_group": "C2/m", "property": "surface energy and work function", "of": {"face": "(0 0 1)", "terminations": ["half a plane of N, with Ti at 0.57 Å, O at 0.97 Å, Ti at 1.39 Å and C at 1.96 Å beneath it as cut", "half a plane of N, with Ti at 0.59 Å, O at 0.99 Å, Ti at 1.38 Å and N at 1.97 Å beneath it as cut"]}, "method": {"name": "r²SCAN on a slab", "program": "dft", "known_error": "In our r²SCAN tests, work functions were 0.2 eV too low on average and up to 0.7 (37 faces of 16 crystals), and five elements' mean surface energies within 21% of measurement; compounds' are untested."}, "notes": ["The surface stress is rough: in our test on one face of a metal, it went from 0.8 to 1.9 N/m with the mesh and the thickness.", "The cut leaves half of one plane on each side, and a face that ends in a whole plane can have very different values.", "The cut breaks 20.1 Ti–O (2.21 to 2.22 Å) and 15.1 Ti–N (2.06 to 2.07 Å) bonds per nm², for the two new faces together.", "The slab's two sides differ, so its energy and stress are their means, and any pair of numbers is in the order of the terminations.", "The slab is bare and stoichiometric. A learned potential (PET-OMat) chose its cut and starting positions, from which r²SCAN relaxed it, with its middle held. A reconstruction may have been missed, and no other thickness was tried."], "values": {"mean_surface_energy_J_per_m2": 2.36, "work_function_eV": [3.52, 3.66], "mean_tensile_surface_stress_averaged_over_directions_N_per_m": 2.6, "outer_atoms_move_out_from_slab_middle_A": [{"N": -0.09}, {"N": -0.14}]}, "structure": {"cell": {"a": 13.225, "b": 3.011, "c": 6.075, "beta": 103.93}, "sites": [["Ti", "4i", 0.1603, 0, 0.0972], ["Ti", "4i", 0.1731, 0, 0.567], ["Ti", "4i", 0.4949, 0, 0.7634], ["C", "2a", 0, 0, 0], ["O", "2c", 0, 0, 0.5], ["O", "4i", 0.3332, 0, 0.168], ["N", "4i", 0.3336, 0, 0.6675]], "relaxed_in": "r²SCAN", "starting_structure": "a calculated one from the Alexandria database", "slab": {"atoms": 48, "thickness_A": 11.8, "surface_cell": {"a": 3.01, "b": 13.22, "gamma": 90.0}}}, "ground_state": {"method": "r²SCAN", "program": "dft", "energy_above_hull_meV_per_atom": 25, "magnetic_order": "none"}, "notes_on_the_results": {"notes": ["Another cut of this face gives 2.37 J/m², as the mean of its two sides."]}, "run_times": {"this_property": ["The learned potential PET-OMat, first guess at the structure, which DFT may not use (12 atoms): 8 s on 4 vCPUs (Intel Xeon).", "The learned potential PET-OMat, screening and relaxations of candidate slabs, 3 runs (at most 112 atoms): from 47 s (1 face) to 3.7 min (16 faces) on 16 vCPUs (AMD EPYC), summing to 6.2 min.", "r²SCAN relaxation in a fixed cell, 4 runs (cell with vacuum): from 83 s (24 atoms, 72 k-points, 6 steps) to 23 min (72 atoms, 30 k-points, 8 steps) on 16 vCPUs, summing to 40 min.", "r²SCAN single point, 8 runs: from 37 s (24 atoms, 162 k-points, cell with vacuum) to 3.5 min (72 atoms, 63 k-points, cell with vacuum) on 16 vCPUs, summing to 13 min.", "Together these used 16 vCPU-hours.", "These runs were for 4 cuts of its faces together."]}}